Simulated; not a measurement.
{"formula": "V6MnFe", "space_group": "Pm-3", "property": "magnetocrystalline anisotropy and orbital moments", "method": {"name": "r²SCAN with spin–orbit coupling, by second variation with a local stand-in for r²SCAN's exchange–correlation kernel in the spins' response", "program": "dft", "known_error": "We haven't tested its orbital moments against measurements."}, "notes": ["Orbital moments are means over a site's atoms, within atomic spheres, in second variation, and positive where parallel to the atom's spin.", "The finest k-mesh has 432 points, with 67 empty bands and a smearing of 0.1 eV.", "The remaining notes are on the crystal's structure and ground state.", "r²SCAN puts the magnetic metals Cr, Fe and Co too low in energy beside many of their compounds, so one that has been made can seem unstable, most of all where that element is among its competing phases.", "r²SCAN can give a metal moments that are too large, or that the real one lacks, and can choose the wrong order."], "values": {"anisotropy_constant_MJ_per_m3": null, "spin_magnetisation_T": 0.19, "orbital_moments_μB": {"spins along a": {"V": -0.007, "Fe": 0.034}}}, "structure": {"cell": {"a": 4.684}, "sites": [["V", "6f", 0.2514, 0, 0.5], ["Mn", "1a", 0, 0, 0], ["Fe", "1b", 0.5, 0.5, 0.5]], "relaxed_in": "r²SCAN", "starting_structure": "a guess, made by putting other elements into another crystal's structure, and relaxing or resizing it with learned potentials"}, "ground_state": {"method": "r²SCAN", "program": "dft", "energy_above_hull_meV_per_atom": 41, "magnetic_order": "ferrimagnetic"}, "notes_on_the_results": {"notes": ["Spin–orbit coupling is added to the collinear state by second variation. In r²SCAN the spin moments within atomic spheres are V −0.34, Mn 2.51, Fe 1.93 μB.", "The crystal and its order are cubic, so to second order in the coupling no direction is favoured. The fourth-order constant that is left isn't calculated. In a metal it is usually some hundredths of a MJ/m³, but can be much more where an atom has a large orbital moment.", "The remaining notes are on the crystal's structure and ground state.", "Another structure of this formula, one from OQMD in space group P4/mmm, lies 8 meV per atom below the crystal."]}, "run_times": {"this_property": ["r²SCAN single point with force-theorem magnetic anisotropy (8 atoms, 432 k-points, spin-polarised): 43 s on 4 vCPUs (Intel Xeon)."]}}